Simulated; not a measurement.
{"formula": "CaPdF5", "space_group": "Immm", "property": "dielectric response", "method": {"name": "r²SCAN finite displacements for the vibrations and the Born charges, by forces and Berry phases, and HSE06 perturbation theory for the electronic permittivity, at 0 K, in its magnetic order and averaged over that order's domains", "program": "dft", "known_error": "In our tests of this method on magnetic insulators in which HSE06 gave a value, most of them with a U, the electronic permittivity was typically 5% from the measured one (12 crystals, whose mean errors reached 10%), and the static one typically 7% (15, many measured at room temperature, whose mean errors reached 21%), but no tested crystal had a moment on a 4d or 5d metal."}, "notes": ["The indices and the reflectance, at normal incidence, hold well below the gap and above the vibrations, and the polarisability is by Clausius and Mossotti's relation. A single permittivity is a mean over directions, and the single index and the reflectance follow from the mean electronic permittivity. The principal indices are listed lowest first, and the birefringence is their spread.", "Tensors have x along a and y in the plane of a and b, and a Born tensor is that of the atom at its site's listed position, with a row for each direction of the field. An element's sites are numbered in the structure's order.", "The listed frequencies are harmonic, at Γ and transverse, with each degenerate set given once, and a negative one is imaginary. Stability away from Γ wasn't calculated.", "The remaining notes are on the crystal's structure and ground state.", "r²SCAN can choose the wrong magnetic order, or give one to a crystal that really has none."], "caution": "Some of these results are doubtful; see the notes after them.", "values": {"static_permittivity": null, "electronic_permittivity": 3.11, "ionic_permittivity": null, "refractive_index": 1.76, "principal_refractive_indices": [1.56, 1.565, 2.108], "birefringence": 0.548, "reflectance_below_the_gap": 0.076, "electronic_polarisability_Å3_per_formula_unit": 10.7, "static_permittivity_tensor": null, "electronic_permittivity_tensor": [[4.45, 0, 0], [0, 2.45, 0], [0, 0, 2.43]], "born_charges_e": [{"site": "Ca", "mean": 2.67, "tensor": [[2.47, 0, 0], [0, 2.48, 0], [0, 0, 3.05]]}, {"site": "Pd", "mean": 3.01, "tensor": [[3.41, 0, 0], [0, 2.74, 0], [0, 0, 2.87]]}, {"site": "F1", "mean": -1.32, "tensor": [[-3.0, 0, 0], [0, -0.57, 0], [0, 0, -0.4]]}, {"site": "F2", "mean": -1.09, "tensor": [[-0.96, 0, 0], [0, -1.86, 0], [0, 0, -0.45]]}, {"site": "F3", "mean": -1.08, "tensor": [[-0.48, 0, 0], [0, -0.46, 0], [0, 0, -2.31]]}], "infrared_active_frequencies_cm-1": [26, 128, 183, 196, 216, 237, 242, 282, 302, 500, 547, 559], "permittivity_that_each_adds": null, "other_optical_frequencies_cm-1": [-20, 116, 202, 213, 432, 586], "highest_polar_longitudinal_frequency_cm-1": 678}, "structure": {"cell": {"a": 4.161, "b": 6.363, "c": 8.238}, "sites": [["Ca", "2a", 0, 0, 0], ["Pd", "2c", 0.5, 0.5, 0], ["F", "2d", 0.5, 0, 0.5], ["F", "4h", 0, 0.3094, 0.5], ["F", "4i", 0, 0, 0.2644]], "relaxed_in": "r²SCAN", "starting_structure": "a calculated one from the Alexandria database"}, "ground_state": {"method": "r²SCAN", "program": "dft", "energy_above_hull_meV_per_atom": 56, "magnetic_order": "antiferromagnetic"}, "notes_on_the_results": {"notes": ["Those differ slightly, which adds to the error of any difference between the runs, and can by itself fail a check.", "Perturbation theory here doesn't take r²SCAN with spin, so the electronic permittivity is HSE06's, on the same structure. The field's k-mesh was a little too coarse. So HSE06's response is corrected by half of the change that PBEsol+U shows from that mesh to a converged one, since HSE06's electronic permittivity changed by about that share in our tests. Uncorrected, the mean electronic permittivity is 3.09.", "The static permittivity is too unsure to count as a result. A polar vibration, at 26 cm⁻¹, is too near zero to tell whether the crystal would distort, since for such a vibration a real frequency under 28 cm⁻¹ can't be told from an imaginary one. As calculated, the static permittivity would be 8.98 along a, 102 along b and 4.56 along c, with a mean of 38.4.", "The lowest optical vibration's kinetic energy is 100% F, and the highest one's 100% F.", "By site, the lowest vibration's kinetic energy is 54% F3 and 46% F2.", "Where the gap without exact exchange is narrow or closed, as it is here, HSE06's electronic permittivity can be far off.", "Whether it has a gap depends on its magnetic state, since it is a metal in at least one other that was tried.", "The structure's symmetry forbids piezoelectricity.", "For comparison, the crystal was relaxed again and calculated wholly in PBEsol, with a U of 3.5 eV on Pd. Its volume there is 0.7% smaller. Its gap on the k-mesh is then 1.02 eV. That gives a mean electronic permittivity of 4.96 and no firm static one, with the lowest vibration at 35i cm⁻¹. That relaxation, and any run in PBEsol with phonons or Berry phases, count in this record's times, but not in its values.", "The remaining notes are on the crystal's structure and ground state.", "Another structure of this formula, one built by analogy with a form of CaNiF₅, in space group C2/c, lies 31 meV per atom below the crystal.", "Without a U, the gap in r²SCAN of a compound with moments on an open d shell can be several times too narrow."]}, "run_times": {"this_property": ["r²SCAN finite-difference Γ-point phonons with their ground state, 2 runs (14 atoms, spin-polarised): 6.5 min (192 k-points) and 14 min (720 k-points) on 16 vCPUs (Intel Xeon).", "r²SCAN single point with Berry-phase polarisation, 14 runs (14 atoms, 7×7×7 k-mesh, spin-polarised): 16 to 83 s each on 16 vCPUs (Intel Xeon), summing to 12 min.", "HSE06 single point (14 atoms, 45 k-points, spin-polarised): 44 s on 16 vCPUs (Intel Xeon).", "HSE06 DFPT permittivity and Born charges with their ground state (14 atoms, 45 k-points, spin-polarised): 31 min on 32 vCPUs (Intel Xeon).", "PBEsol+U single point, 6 runs (14 atoms, spin-polarised): from 6 s to 19 s (both of those: 30 k-points, light settings) on 4 vCPUs, summing to 67 s.", "PBEsol+U single point, 2 runs (14 atoms, 192 k-points, spin-polarised): 11 to 12 s each on 16 vCPUs.", "PBEsol+U search for the lowest filling of the orbitals, 3 runs (14 atoms, 15 k-points, spin-polarised, light settings): 4 to 8 s each on 4 vCPUs, summing to 18 s.", "PBEsol+U single point with band energies, 6 runs (14 atoms, 192 k-points, spin-polarised): from 9 s (bands at 47 k-points) to 16 s (bands at 17 k-points) on 16 vCPUs, summing to 86 s.", "PBEsol+U DFPT permittivity and Born charges with their ground state (14 atoms, 45 k-points, spin-polarised): 2.1 min on 16 vCPUs (Intel Xeon).", "PBEsol+U DFPT permittivity and Born charges with their ground state (14 atoms, 120 k-points, 280-point k-mesh for the density and further k-points of its own for the field's response, spin-polarised): 4.0 min on 16 vCPUs (Intel Xeon).", "PBEsol+U relaxation (14 atoms, 48 k-points, spin-polarised, 6 steps): 10 s on 16 vCPUs (AMD EPYC).", "PBEsol+U DFPT Γ-point phonons, permittivity and Born charges with their ground state (14 atoms, 120 k-points, 280-point k-mesh for the density and further k-points of its own for the field's response, spin-polarised): 4.7 min on 16 vCPUs (Intel Xeon).", "PBEsol+U DFPT Γ-point phonons with their ground state (14 atoms, 384 k-points, spin-polarised): 3.5 min on 16 vCPUs (Intel Xeon).", "Together these used 30 vCPU-hours."]}}